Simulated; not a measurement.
{"formula": "Cd4ZnS5", "space_group": "R3m", "property": "second-order optical susceptibility", "method": {"name": "r²SCAN perturbation theory to third order, for the electrons at low frequency with the ions held", "program": "The DFT code, with our own scripts for the figures over directions", "known_error": "In our tests on 17 crystals with gaps over 1.5 eV in r²SCAN, a main entry was typically 15% from the one measured with infrared light and at worst 3 times it, in NaNO₂, and small entries were far rougher."}, "notes": ["The response has local fields but no excitons, and keeps r²SCAN's own gap, which is about 1.6 eV on its k-mesh, though a mesh can miss the band edges.", "d is half of χ⁽²⁾, in Voigt's notation with x along a and z along c. Symmetry, and Kleinman's at low frequency, gives the entries that aren't listed, and all change sign in the inverted crystal.", "A powder's d is Kurtz and Perry's root mean square over orientations, which ignores phase matching. The largest d is a size, without its sign.", "The remaining notes are on the crystal's structure and ground state.", "The gap in r²SCAN is typically 20 to 30% too narrow, by our tests."], "values": {"powder_d_pm_per_V": 12.5, "largest_d_with_pump_and_harmonic_polarised_alike_pm_per_V": 20.2, "light_polarised_for_that_d": "along c", "d_pm_per_V": {"d33": 20.2, "d22": -11.6, "d31": -7.79}, "refractive_indices_for_light_polarised": {"across c": 2.341, "along c": 2.358}, "miller_ratio_pm_per_V": 0.137}, "structure": {"cell": {"a": 4.078, "c": 50.371}, "sites": [["Cd", "3a", 0, 0, 0], ["Cd", "3a", 0, 0, 0.1963], ["Cd", "3a", 0, 0, 0.4019], ["Cd", "3a", 0, 0, 0.5981], ["Zn", "3a", 0, 0, 0.7988], ["S", "3a", 0, 0, 0.0503], ["S", "3a", 0, 0, 0.2465], ["S", "3a", 0, 0, 0.4524], ["S", "3a", 0, 0, 0.6484], ["S", "3a", 0, 0, 0.8449]], "relaxed_in": "r²SCAN", "starting_structure": "a calculated one from the Alexandria database"}, "ground_state": {"method": "r²SCAN", "program": "dft", "energy_above_hull_meV_per_atom": 24, "magnetic_order": "none"}, "notes_on_the_results": {"notes": ["Miller's ratio is the powder's d over the cube of the mean linear susceptibility. The run bounds its own numerical error at 0.04 pm/V in an entry of d."]}, "run_times": {"this_property": ["r²SCAN DFPT Raman tensors and χ⁽²⁾ with their ground state (10 atoms, 49 k-points, 392-point k-mesh for the density and further k-points of its own for the field's response): 6.7 min on 16 vCPUs (AMD EPYC)."]}}